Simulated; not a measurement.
{"formula": "SrMnFeAs2", "space_group": "I-4m2", "property": "electric field gradients and quadrupole couplings", "method": {"name": "r²SCAN", "program": "dft", "known_error": "In our tests on 74 crystals, none a known magnet or with a U, 83 quadrupole couplings lay typically 10% from the measured ones, but small ones can be far off, and in four salts with nearly degenerate d orbitals Fe's Mössbauer splittings were mostly 1.6 to 3 times too large."}, "notes": ["The gradients are for atoms at rest. Vzz is the tensor's principal value of largest size. A coupling is the size of eQVzz/h, for the isotope's tabulated quadrupole moment Q (Stone, IAEA, INDC(NDS)-0833, 2021).", "The remaining notes are on the crystal's structure and ground state.", "r²SCAN puts the magnetic metals Cr, Fe and Co too low in energy beside many of their compounds, so one that has been made can seem unstable, most of all where that element is among its competing phases.", "r²SCAN can give a metal moments that are too large, or that the real one lacks, and can choose the wrong order."], "caution": "Some of these results are doubtful; see the notes after them.", "values": {"sites": {"Sr": {"Vzz_1e21_V_per_m2": 2.4, "asymmetry": 0.2, "isotope": "87Sr", "quadrupole_coupling_size_MHz": 17.7, "highest_NQR_line_MHz": 2.94}, "Mn": {"Vzz_1e21_V_per_m2": 3.47, "asymmetry": 0.1, "isotope": "55Mn", "quadrupole_coupling_size_MHz": 27.7, "highest_NQR_line_MHz": 8.3}, "Fe": {"Vzz_1e21_V_per_m2": 7.59, "asymmetry": 0.42}, "As": {"Vzz_1e21_V_per_m2": -5.14, "asymmetry": 0.83, "isotope": "75As", "quadrupole_coupling_size_MHz": 38.6, "highest_NQR_line_MHz": 21.4}}}, "structure": {"cell": {"a": 3.996, "c": 13.025}, "sites": [["Sr", "2a", 0, 0, 0], ["Mn", "2c", 0, 0.5, 0.25], ["Fe", "2d", 0, 0.5, 0.75], ["As", "4e", 0, 0, 0.3637]], "relaxed_in": "r²SCAN", "starting_structure": "a calculated one from the Alexandria database"}, "ground_state": {"method": "r²SCAN", "program": "dft", "energy_above_hull_meV_per_atom": 39, "magnetic_order": "antiferromagnetic"}, "notes_on_the_results": {"notes": ["By Löwdin's projections, As's p orbital along the axis of Vzz holds 1.43 electrons, and the two across it 1.36 each on average. These counts move charge from anions to cations, so they compare only between sites with like neighbours, and to about 0.03 electron. In our tests an imbalance of under 0.2 electron followed the gradient poorly.", "At Sr, Mn and Fe, a coarser mesh of k-points may change the gradient by up to a quarter, or by 0.04 × 10²¹ V/m² where it is small.", "The gradients are those of the magnetic state, whose order, uneven filling of the orbitals or slight distortion can give a site a gradient or an asymmetry that the structure's symmetry forbids. Where it makes a site's atoms differ, the largest is given. Vzz runs from −5.14 to −2.07 at As and from −1.53 to +2.40 at Sr. An NQR line leaves out the hyperfine field of that order, which would split it.", "Where the asymmetry is near 1, Vzz's sign and axis say little.", "The remaining notes are on the crystal's structure and ground state.", "In its magnetic order, a distortion strains the crystal by up to 1.5% and shifts atoms by up to 0.08 Å, which is averaged out in the structure that is given.", "The ground state's bands, in r²SCAN, touch or overlap only slightly, and that functional can close a real gap."]}, "run_times": {"this_property": ["r²SCAN single point with electric field gradients, 2 runs (20 atoms, spin-polarised): 72 s (240 k-points) and 2.3 min (480 k-points) on 16 vCPUs (AMD EPYC).", "r²SCAN single point (20 atoms, 240 k-points, spin-polarised): 1.7 min on 16 vCPUs (AMD EPYC).", "Together these used 82 vCPU-minutes."]}}